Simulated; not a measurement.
{"material": "amorphous Hf₄₂Y₃₈Zr₂₀ oxide", "family": "amorphous high-κ oxides", "design": {"base": "Hf", "second": "Y", "second_percent": 38, "third": "Zr", "third_percent": 20, "fourth": null, "fourth_percent": 0, "nitrogen": 0}, "nominal_atomic_percent": {"Hf": 14.95, "O": 64.41, "Y": 13.52, "Zr": 7.12}, "method": "The learned potential PET-MAD-S 1.6 cooled 6 melts of about 101 atoms (starting temperature 4400 to 4500 K) at 96 to 300 K/ps, with its pressure corrected to DFT's, to 45% of their starting temperature, and then to 300 K in a few ps. r²SCAN+rVV10 then relaxed each glass's atoms and volume at 0 K. Springs kept the hot anions from pairing. So fast a quench leaves more disorder than a real glass has, and the composition may really crystallise or unmix. VASP then calculated the cells in r²SCAN+rVV10 at one k-point, without spin. A cell counts as relaxed if no force is over 0.15 eV/Å. A learned potential proposes how the ions follow a strain or a field, and directions in which it slides are pinned. That can leave one cell's modulus a fifth too high. The moduli are Voigt's averages, an upper bound. Neighbours are counted within 1.32 times the cation's usual distance to its three nearest anions, and their means are over the cations. The mean bond length averages each kind of bond's median. The formation energy is from the elements' crystals and molecules, whose runs had their own cutoff and k-meshes, with no correction. The electrons' responses are plain r²SCAN's. The spectrum is of independent electrons on a finer mesh, with the empty bands raised by HSE06's shift. Tauc's line is fitted where α is 30,000 to 200,000 per cm, and no gap is given where it ends well below the cells' lowest transitions. The index is at 633 nm, from ε∞ in a finite field, with that spectrum's dispersion.", "check_against_measurements": {"summary": "Against measurements on dense films and bulk glasses of oxides and oxynitrides, this method's mean error, and its root-mean-square error in a change, were: density 1% low and 5% (45 cases); Young's modulus 18% low and 21% (29 cases); index 1% high and 3% (34 cases); dielectric constant κ 3% low and 37% (76 cases); Tauc gap 13% low and 23% (31 cases, and 1 with no value). Over amorphous materials of all sorts, they were 1% high and 2% for 50 bond lengths, and 1% high and 13% for 53 coordination numbers. No formation energy or thermal conductivity was compared.", "properties": {"density": {"bar": "met", "least_change_taken_as_resolved": "12%"}, "Young's modulus": {"bar": "missed, with an error in a change of 21% (23% among films), against a bar of 11% and 64% for predicting no change", "least_change_taken_as_resolved": "26%"}, "refractive index": {"bar": "missed, with an error in a change of 4.1% among films, against a bar of 3.5% and 19% for predicting no change", "least_change_taken_as_resolved": "7%"}, "dielectric constant κ": {"bar": "missed, with an error in a change of 37% (45% among films), against a bar of 15% and 90% for predicting no change", "least_change_taken_as_resolved": "57%"}, "Tauc gap": {"bar": "missed, with an error in a change of 23%, against a bar of 9% and 39% for predicting no change", "least_change_taken_as_resolved": "26%"}, "mean bond length": {"bar": "missed, with an error in a change of 2.7% among films, against a bar of 2% and 22% for predicting no change", "least_change_taken_as_resolved": "4%"}, "mean coordination number": {"bar": "missed, with an error in a change of 13% (15% among films), against a bar of 10% and 69% for predicting no change", "least_change_taken_as_resolved": "17%"}}}, "density_g_per_cm3": {"mean": 7.133, "standard_error": 0.114, "cells": 6}, "youngs_modulus_gpa": {"mean": 146.12, "standard_error": 6.446, "cells": 6}, "refractive_index": {"mean": 2.085, "standard_error": 0.022, "cells": 4}, "static_dielectric_constant": {"mean": 21.161, "standard_error": 1.78, "cells": 4}, "tauc_gap_ev": {"mean": 5.41, "standard_error": 0.039, "cells": 4}, "mean_coordination": {"mean": 6.526, "standard_error": 0.104, "cells": 6}, "mean_bond_length_angstrom": {"mean": 2.197, "standard_error": 0.008, "cells": 6}, "formation_energy_ev_per_atom": {"mean": -3.78, "standard_error": 0.01, "cells": 6}, "reuss_lower_bound_on_youngs_modulus_gpa": 136.705, "neighbours": {"Hf": {"O": {"number": 6.256, "median_distance_angstrom": 2.101}}, "O": {"Hf": {"number": 1.447, "median_distance_angstrom": 2.101}, "Y": {"number": 1.465, "median_distance_angstrom": 2.326}, "Zr": {"number": 0.694, "median_distance_angstrom": 2.124}}, "Y": {"O": {"number": 6.951, "median_distance_angstrom": 2.326}}, "Zr": {"O": {"number": 6.279, "median_distance_angstrom": 2.124}}}, "spectrum": {"note": "Near and below the gap it includes the defect states that so fast a quench leaves.", "photon_energy_ev": [4.4, 4.9, 5.4, 5.9, 6.4, 6.9, 7.4, 7.9, 8.4], "epsilon_2": [0.0, 0.0, 0.034, 0.378, 1.407, 2.787, 4.143, 5.011, 5.394]}, "notes_on_the_results": {"remarks": ["3 of the 6 melts showed Bragg peaks at first, and ended amorphous only when cooled again, faster.", "HSE06's highest filled and lowest empty levels at Γ, which may be a defect's, lie 5.28, 5.01, 5.42, 5.07 eV apart in the cells. It puts the six levels on each side of the gap 1.11 eV further apart, on average, than r²SCAN does.", "Tauc's line is fitted to the cells' mean r²SCAN spectrum of independent electrons, raised by that much, where α is 30,000 to 200,000 cm⁻¹. α first reaches 10,000 cm⁻¹ at 5.60 eV and 100,000 cm⁻¹ at 6.20 eV.", "The cells' own indices are 2.037, 2.091, 2.066, 2.143, and those cells' mean density is 7.178 g/cm³."]}, "run_times": ["melt and quench on the learned potential PET-MAD-S 1.6 (with VASP's single points, to correct its pressure), 6 runs (99 to 101 atoms): 6,629 to 9,969 s each on 4 vCPUs (AMD EPYC).", "r²SCAN+rVV10 relaxation in VASP, 6 runs (99 to 101 atoms): 341 to 854 s each on 16 vCPUs (AMD EPYC, Intel Xeon).", "r²SCAN response to a field in VASP, 4 runs (99 to 101 atoms): 1,773 to 2,328 s each on 16 vCPUs (AMD EPYC).", "r²SCAN+rVV10 force constants in VASP, 4 runs (99 to 101 atoms): 552 to 704 s each on 16 vCPUs (AMD EPYC, Intel Xeon).", "r²SCAN+rVV10 elastic constants in VASP, 6 runs (99 to 101 atoms): 915 to 1,568 s each on 16 vCPUs (AMD EPYC).", "HSE06 levels in VASP, 4 runs (99 to 101 atoms): 276 to 438 s each on 16 vCPUs (AMD EPYC).", "r²SCAN optical spectrum in VASP, 4 runs (99 to 101 atoms): 930 to 1,182 s each on 16 vCPUs (AMD EPYC, Intel Xeon)."]}